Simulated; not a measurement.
{"formula": "MgHf2Zr", "space_group": "P4mm", "property": "Bader charges", "method": {"name": "r²SCAN, with Bader's analysis of an all-electron density by linearised augmented plane waves (LAPW), on the structure that was relaxed by PAW", "program": "The DFT code, after a first analysis in the DFT code", "known_error": "LAPW is used since a first analysis by PAW showed a very flat density between the atoms. There a small change of the density can create, remove or multiply the electrons outside the atoms, and the DFT code warns that even a small error or strain can change an atom's charge by over 1 e. We give no figure for LAPW's own error, and these values are for one functional, one volume and one k-mesh, and for its default basis. A larger basis can still change or remove a faint maximum."}, "notes": ["Sites are numbered by element in the order of the structure's list, and are given only where an element's atoms differ by 0.05 e or more.", "A Bader charge is not an oxidation state: in a salt it's usually smaller, and in an alloy it also counts how the atoms share the space.", "Our own script averages the atoms' charges, and gives any maximum of the density on a bond between two like atoms of a non-metal or metalloid to those atoms.", "Electrons between the atoms, as in an electride, count as an atom's unless the density has a maximum there.", "The values leave out spin–orbit coupling."], "structure": {"cell": {"a": 3.128, "c": 9.247}, "sites": [["Mg", "1a", 0, 0, 0], ["Hf", "1a", 0, 0, 0.4928], ["Hf", "1b", 0.5, 0.5, 0.2595], ["Zr", "1b", 0.5, 0.5, 0.7368]], "relaxed_in": "r²SCAN", "starting_structure": "a calculated one from the Open Quantum Materials Database"}, "values": {"mean_charges_e": {"Mg": 1.17, "Hf": -0.31, "Zr": -0.5}, "charges_of_unlike_sites_e": {"Hf1": 0.23, "Hf2": -0.86}, "mean_basin_volumes_Å3": {"Mg": 9.8, "Hf": 25.7, "Zr": 28.9}, "electrons_outside_the_atoms_per_formula_unit": 0.05}, "ground_state": {"method": "r²SCAN", "program": "dft", "energy_above_hull_meV_per_atom": 40, "magnetic_order": "none"}, "notes_on_the_results": {"notes": ["The density has maxima away from the nuclei, whose 0.05 electrons per formula unit belong to no atom.", "The cell's one such maximum is faint: on the way to a nearby nucleus the density falls by only 0.1%. The charges of a formula unit's atoms add up to the electrons outside the atoms, and so depend on it too.", "No other run in this record confirms LAPW's figures."]}, "run_times": {"this_property": ["r²SCAN single point with Bader charges (4 atoms, 2,250 k-points): 37 s on 4 vCPUs (AMD EPYC).", "r²SCAN all-electron LAPW single point with Bader charges (4 atoms, 2,250 k-points): 94 s on 4 vCPUs (Intel Xeon).", "Together these used 8.7 vCPU-minutes."]}}